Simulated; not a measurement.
{"formula": "ZrIrPdIn", "space_group": "F-43m", "property": "plasma frequency and Fermi velocity", "method": {"name": "r²SCAN", "program": "The DFT code and BoltzTraP2 26.3.1", "known_error": "In our tests on 28 metals, its plasma frequencies missed the measured ones by 13% in the median and were mostly too high, most of all in the magnets Fe and FeSn, at 1.7 and 2.6 times the measured."}, "notes": ["BoltzTraP2 interpolated the bands from 104 irreducible k-points. The sums over the Fermi surface are at 300 K, without spin–orbit coupling. The plasma frequency is Drude's, unscreened. All electrons are taken to have one mean free path λ, which isn't calculated. Correlations that make electrons heavier are left out."], "structure": {"cell": {"a": 6.545}, "sites": [["Zr", "4a", 0, 0, 0], ["Ir", "4c", 0.25, 0.25, 0.25], ["Pd", "4d", 0.75, 0.75, 0.75], ["In", "4b", 0.5, 0.5, 0.5]], "relaxed_in": "r²SCAN", "starting_structure": "a calculated one from the Alexandria database"}, "values": {"plasma_frequency_eV": 4.63, "rms_fermi_velocity_1e5_m_per_s": 5.07, "resistivity_times_mean_free_path_1e-16_ohm_m2": 12.5}, "ground_state": {"method": "r²SCAN", "program": "dft", "energy_above_hull_meV_per_atom": 51, "magnetic_order": "none"}, "notes_on_the_results": {"notes": ["On their own k-mesh, these sums have 0.56 states per eV and atom at the Fermi level."]}, "run_times": {"this_property": ["r²SCAN single point with band energies, 3 runs (4 atoms, 9×9×9 k-mesh): from 8 s (bands at 45 k-points) to 19 s (bands at 320 k-points) on 4 vCPUs (AMD EPYC), summing to 37 s.", "BoltzTraP2, band interpolation and Boltzmann transport, 2 runs (4 atoms, 3 bands): 6 s (45 irreducible k-points) and 6 s (104 irreducible k-points) on 4 vCPUs (AMD EPYC).", "Together these used 3.3 vCPU-minutes."]}}